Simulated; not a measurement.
{"formula": "CaPd6Bi2", "space_group": "P-3m1", "property": "plasma frequency and Fermi velocity", "method": {"name": "r²SCAN", "program": "The DFT code and BoltzTraP2 26.3.1", "known_error": "In our tests on 28 metals, its plasma frequencies missed the measured ones by 13% in the median and were mostly too high, most of all in the magnets Fe and FeSn, at 1.7 and 2.6 times the measured."}, "notes": ["BoltzTraP2 interpolated the bands from 396 irreducible k-points. The sums over the Fermi surface are at 300 K, without spin–orbit coupling. The plasma frequency is Drude's, unscreened. All electrons are taken to have one mean free path λ, which isn't calculated. Correlations that make electrons heavier are left out."], "structure": {"cell": {"a": 4.659, "c": 9.038}, "sites": [["Ca", "1a", 0, 0, 0], ["Pd", "2c", 0, 0, 0.3433], ["Pd", "2d", "1/3", "2/3", 0.1706], ["Pd", "2d", "1/3", "2/3", 0.4715], ["Bi", "2d", "1/3", "2/3", 0.7663]], "relaxed_in": "r²SCAN", "starting_structure": "a calculated one from the Alexandria database"}, "values": {"plasma_frequency_eV": 4.84, "rms_fermi_velocity_1e5_m_per_s": 5.93, "resistivity_times_mean_free_path_1e-16_ohm_m2": 12.8, "lowest_plasma_frequency_eV": 4.14, "highest_plasma_frequency_eV": 5.15, "resistivity_times_mean_free_path_along_best_axis_1e-16_ohm_m2": 11.1, "resistivity_times_mean_free_path_along_worst_axis_1e-16_ohm_m2": 18.5}, "ground_state": {"method": "r²SCAN", "program": "dft", "energy_above_hull_meV_per_atom": 59, "magnetic_order": "none"}, "notes_on_the_results": {"notes": ["The plasma frequency is 5.15 eV in the ab plane and 4.14 along c, with a root mean square of 4.84. On their own k-mesh, these sums have 0.48 states per eV and atom at the Fermi level.", "The resistivity times λ is 11.1 × 10⁻¹⁶ Ω m² in the ab plane and 18.5 along c, with a harmonic mean of 12.8."]}, "run_times": {"this_property": ["r²SCAN single point with band energies (9 atoms, 375 k-points, bands at 58 k-points): 19 s on 4 vCPUs (AMD EPYC).", "r²SCAN single point with band energies, 4 runs (9 atoms, 375 k-points): from 9 s (bands at 161 k-points) to 21 s (bands at 320 k-points) on 16 vCPUs (AMD EPYC), summing to 65 s.", "BoltzTraP2, band interpolation and Boltzmann transport, 3 runs (9 atoms): from 6 s (5 bands, 58 irreducible k-points) to 9 s (6 bands, 396 irreducible k-points) on 4 vCPUs (AMD EPYC), summing to 22 s.", "Together these used 20 vCPU-minutes."]}}